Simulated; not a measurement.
{"formula": "Ba3PbBr4F4", "space_group": "P4mm", "property": "Bader charges", "method": {"name": "r²SCAN+rVV10, with Bader's analysis of the density", "program": "our DFT code", "known_error": "In our tests on over 100 crystals, our DFT code's and VASP's mean charges of an element differed by 0.01 e in the median, and by about 0.3 e at most, in perchlorates, where our DFT code's match a calculation with all the electrons."}, "notes": ["Sites are numbered by element in the order of the structure's list, and are given only where an element's atoms differ by 0.05 e or more.", "A Bader charge is not an oxidation state: in a salt it's usually smaller, and in an alloy it also counts how the atoms share the space.", "Our own script averages the atoms' charges, and gives any maximum of the density on a bond between two like atoms of a non-metal or metalloid to those atoms.", "The values leave out spin–orbit coupling.", "The remaining notes are on the crystal's structure and ground state.", "Without spin–orbit coupling, the gap in r²SCAN+rVV10 of a halide of Tl or Pb is typically about 10% too narrow.", "With spin–orbit coupling a gap in r²SCAN+rVV10 is usually too narrow, so it needn't be nearer the real one than the gap without."], "structure": {"cell": {"a": 4.427, "c": 14.775}, "sites": [["Ba", "1a", 0, 0, 0], ["Ba", "1a", 0, 0, 0.4895], ["Ba", "1b", 0.5, 0.5, 0.6861], ["Pb", "1b", 0.5, 0.5, 0.1873], ["Br", "1a", 0, 0, 0.26], ["Br", "1a", 0, 0, 0.7673], ["Br", "1b", 0.5, 0.5, 0.4073], ["Br", "1b", 0.5, 0.5, 0.9184], ["F", "2c", 0.5, 0, 0.0966], ["F", "2c", 0.5, 0, 0.5875]], "relaxed_in": "r²SCAN+rVV10", "starting_structure": "a calculated one, made by putting other elements into a structure from the Materials Project or the Crystallography Open Database and relaxing it with the learned potential PET-OMat"}, "values": {"mean_charges_e": {"Ba": 1.63, "Pb": 1.46, "Br": -0.75, "F": -0.84}, "charges_of_unlike_sites_e": {"Br1": -0.69, "Br2": -0.78, "Br3": -0.75, "Br4": -0.78}, "mean_basin_volumes_Å3": {"Ba": 24.1, "Pb": 22.3, "Br": 34.9, "F": 13.9}}, "ground_state": {"method": "r²SCAN+rVV10", "program": "our DFT code", "energy_above_hull_meV_per_atom": 10, "magnetic_order": "none"}, "run_times": {"this_property": ["Our DFT code, r²SCAN+rVV10 single point with Bader charges (12 atoms, 144 k-points): 49 s on 4 vCPUs (Intel Xeon)."]}}